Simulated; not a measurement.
{"material": "amorphous Si₄₄B₃₇P₁₉ oxide", "family": "silicate glasses and oxynitrides", "design": {"base": "Si", "second": "P", "second_percent": 19, "third": "B", "third_percent": 37, "fourth": null, "fourth_percent": 0, "nitrogen": 0}, "nominal_atomic_percent": {"B": 12.71, "O": 65.64, "P": 6.53, "Si": 15.12}, "method": "One cell of this glass, which learned potentials quenched from the melt and DFT then relaxed. One cell's values scatter about the glass's. Springs kept the hot anions from pairing. So fast a quench leaves more disorder than a real glass has, and the composition may really crystallise or unmix. VASP then calculated the cells in r²SCAN+rVV10 at one k-point, without spin. A learned potential proposes how the ions follow a strain or a field, and directions in which it slides are pinned. That can leave one cell's modulus a fifth too high. The moduli are Voigt's averages, an upper bound. Neighbours are counted within 1.32 times the cation's usual distance to its three nearest anions, and their means are over the cations. The mean bond length averages each kind of bond's median. The formation energy is from the elements' crystals and molecules, with no correction. The electrons' responses are plain r²SCAN's. The spectrum is of independent electrons on a finer mesh, with the empty bands raised by HSE06's shift. Tauc's line is fitted where α is 30,000 to 200,000 per cm, and no gap is given where it ends well below the cells' lowest transitions. The index is at 633 nm, from ε∞ in a finite field, with that spectrum's dispersion.", "check_against_measurements": {"summary": "Against measurements on dense films and bulk glasses of oxides and oxynitrides, this method's mean error, and its root-mean-square error in a change, were: density 1% low and 5% (45 cases); Young's modulus 18% low and 21% (29 cases); index 1% high and 3% (34 cases); dielectric constant κ 3% low and 37% (76 cases); Tauc gap 13% low and 23% (31 cases, and 1 with no value). Over amorphous materials of all sorts, they were 1% high and 2% for 50 bond lengths, and 1% high and 13% for 53 coordination numbers. No formation energy or thermal conductivity was compared.", "properties": {"density": {"bar": "met", "least_change_taken_as_resolved": "12%"}, "Young's modulus": {"bar": "missed, with an error in a change of 21% (23% among films), against a bar of 11% and 64% for predicting no change", "least_change_taken_as_resolved": "26%"}, "refractive index": {"bar": "missed, with an error in a change of 4.1% among films, against a bar of 3.5% and 19% for predicting no change", "least_change_taken_as_resolved": "7%"}, "dielectric constant κ": {"bar": "missed, with an error in a change of 37% (45% among films), against a bar of 15% and 90% for predicting no change", "least_change_taken_as_resolved": "57%"}, "Tauc gap": {"bar": "missed, with an error in a change of 23%, against a bar of 9% and 39% for predicting no change", "least_change_taken_as_resolved": "26%"}, "mean bond length": {"bar": "missed, with an error in a change of 2.7% among films, against a bar of 2% and 22% for predicting no change", "least_change_taken_as_resolved": "4%"}, "mean coordination number": {"bar": "missed, with an error in a change of 13% (15% among films), against a bar of 10% and 69% for predicting no change", "least_change_taken_as_resolved": "17%"}}}, "atoms_in_the_cell": {"B": 13, "O": 67, "P": 7, "Si": 15}, "density_g_per_cm3": 2.106, "youngs_modulus_gpa": 41.436, "mean_coordination": 3.629, "mean_bond_length_angstrom": 1.533, "formation_energy_ev_per_atom": -2.617, "static_dielectric_constant": 3.652, "refractive_index": 1.461, "tauc_gap_ev": 7.382, "bulk_modulus_gpa": 25.312, "shear_modulus_gpa": 16.883, "electronic_dielectric_constant": 2.112, "hse06_gap_between_levels_at_gamma_ev": 6.989, "failures": [], "structure_from_the_learned_potential": {"cubic_cell_side_angstrom": 11.364, "positions_angstrom": {"B": [[2.168, 0.076, 10.756], [10.388, 6.437, 5.504], [8.023, 7.101, 5.817], [6.401, 1.232, 11.01], [10.918, 1.226, 2.389], [4.631, 8.991, 11.284], [1.836, 10.99, 4.931], [3.928, 5.872, 1.275], [3.594, 1.102, 3.573], [6.96, 8.149, 11.002], [4.167, 7.23, 5.485], [8.816, 5.535, 0.565], [6.352, 5.501, 0.528]], "O": [[0.949, 10.869, 10.983], [0.593, 0.039, 5.274], [10.448, 1.435, 3.654], [7.216, 6.079, 5.298], [7.57, 5.86, 1.028], [7.296, 3.118, 8.957], [6.504, 8.187, 2.962], [6.079, 2.543, 11.19], [10.471, 9.495, 1.187], [10.834, 9.265, 3.72], [7.692, 7.57, 9.994], [5.274, 5.695, 1.299], [2.291, 2.808, 8.474], [3.421, 7.142, 1.268], [3.729, 9.293, 10.263], [9.322, 4.302, 0.769], [5.769, 6.142, 7.291], [2.96, 7.209, 8.872], [9.57, 6.479, 11.263], [10.977, 4.481, 2.787], [10.537, 3.738, 8.338], [5.95, 3.931, 5.916], [9.299, 6.094, 8.846], [1.093, 2.615, 4.821], [2.649, 0.262, 4.041], [1.857, 2.726, 2.225], [10.119, 8.405, 9.691], [5.069, 8.193, 5.832], [8.476, 9.945, 2.672], [11.332, 6.411, 4.539], [3.001, 9.316, 7.529], [7.599, 8.811, 0.668], [5.814, 0.283, 0.383], [5.333, 8.506, 8.397], [4.636, 5.979, 5.104], [3.063, 0.24, 0.401], [3.622, 2.428, 3.976], [2.019, 4.79, 3.852], [2.636, 5.004, 9.93], [3.098, 4.805, 1.303], [1.645, 9.104, 1.426], [2.431, 0.786, 6.983], [10.551, 2.124, 1.42], [9.07, 7.783, 2.405], [9.284, 7.219, 5.364], [0.553, 5.965, 8.758], [0.636, 4.069, 0.409], [10.496, 5.559, 6.545], [0.744, 8.303, 6.819], [1.384, 7.115, 10.999], [2.484, 0.531, 9.487], [5.615, 8.077, 10.959], [4.591, 9.645, 1.106], [4.681, 3.502, 9.196], [0.37, 0.157, 2.098], [0.996, 6.66, 2.211], [7.536, 7.981, 6.758], [2.277, 9.724, 5.25], [7.303, 0.847, 10.033], [2.834, 7.422, 5.719], [9.184, 1.537, 8.624], [6.944, 1.002, 7.508], [4.45, 0.646, 2.594], [0.358, 1.323, 8.442], [10.394, 1.975, 6.272], [2.857, 2.778, 11.065], [6.309, 5.049, 10.59]], "P": [[5.904, 5.374, 5.889], [7.623, 1.579, 8.65], [1.914, 1.294, 8.241], [9.263, 7.26, 9.918], [9.908, 9.153, 2.616], [2.076, 8.686, 6.38], [7.67, 8.609, 2.221]], "Si": [[0.667, 5.59, 3.376], [4.443, 11.265, 1.171], [1.824, 6.363, 9.639], [3.755, 8.597, 8.782], [2.126, 3.597, 0.888], [11.311, 1.493, 5.024], [1.831, 7.516, 1.142], [0.57, 10.274, 1.087], [10.715, 3.734, 1.366], [10.459, 2.197, 7.864], [3.144, 3.524, 9.647], [5.976, 7.787, 7.124], [10.588, 5.345, 8.118], [6.095, 3.598, 9.952], [2.189, 3.172, 3.788]]}}, "structure_relaxed_by_dft": {"cubic_cell_side_angstrom": 11.342, "positions_angstrom": {"B": [[2.144, 0.069, 10.75], [10.4, 6.449, 5.533], [8.033, 7.181, 5.899], [6.357, 1.189, 10.921], [10.883, 1.233, 2.385], [4.597, 8.965, 11.304], [1.805, 10.948, 4.928], [3.936, 5.842, 1.167], [3.588, 1.095, 3.606], [6.959, 8.168, 10.972], [4.148, 7.251, 5.51], [8.836, 5.57, 0.494], [6.401, 5.465, 0.332]], "O": [[0.921, 10.838, 10.961], [0.567, 0.033, 5.269], [10.413, 1.444, 3.649], [7.24, 6.137, 5.388], [7.565, 5.879, 0.915], [7.226, 2.96, 8.759], [6.512, 8.071, 2.944], [6.099, 2.518, 11.066], [10.451, 9.445, 1.197], [10.855, 9.193, 3.713], [7.693, 7.618, 9.941], [5.25, 5.589, 1.0], [2.239, 2.821, 8.529], [3.453, 7.131, 1.146], [3.663, 9.264, 10.3], [9.357, 4.349, 0.723], [5.747, 6.263, 7.335], [2.948, 7.189, 8.866], [9.584, 6.522, 11.171], [10.992, 4.493, 2.76], [10.436, 3.707, 8.345], [5.974, 4.017, 6.059], [9.271, 6.118, 8.775], [1.076, 2.602, 4.839], [2.648, 0.241, 4.071], [1.869, 2.716, 2.266], [10.113, 8.43, 9.58], [5.016, 8.254, 5.836], [8.475, 9.849, 2.723], [11.273, 6.434, 4.503], [2.879, 9.305, 7.556], [7.611, 8.78, 0.688], [5.757, 0.282, 0.361], [5.265, 8.623, 8.392], [4.667, 6.013, 5.137], [3.023, 0.231, 0.432], [3.619, 2.418, 4.037], [2.012, 4.787, 3.914], [2.657, 5.013, 9.978], [3.08, 4.815, 1.395], [1.661, 9.098, 1.428], [2.413, 0.827, 6.995], [10.522, 2.135, 1.416], [9.083, 7.706, 2.404], [9.312, 7.272, 5.505], [0.547, 5.888, 8.779], [0.681, 4.028, 0.397], [10.543, 5.516, 6.524], [0.683, 8.223, 6.801], [1.341, 7.114, 10.982], [2.473, 0.54, 9.489], [5.616, 8.101, 10.931], [4.569, 9.621, 1.151], [4.661, 3.516, 9.133], [0.349, 0.153, 2.098], [1.07, 6.665, 2.238], [7.502, 8.108, 6.776], [2.215, 9.671, 5.258], [7.21, 0.736, 9.924], [2.81, 7.395, 5.761], [9.142, 1.439, 8.595], [6.978, 0.781, 7.394], [4.429, 0.656, 2.605], [0.341, 1.322, 8.461], [10.35, 1.961, 6.278], [2.939, 2.783, 11.091], [6.496, 4.984, 10.385]], "P": [[5.921, 5.455, 5.968], [7.582, 1.422, 8.539], [1.892, 1.309, 8.259], [9.254, 7.296, 9.834], [9.913, 9.08, 2.628], [2.011, 8.644, 6.389], [7.676, 8.528, 2.226]], "Si": [[0.685, 5.597, 3.387], [4.414, 11.244, 1.19], [1.811, 6.344, 9.641], [3.686, 8.615, 8.797], [2.164, 3.582, 0.928], [11.262, 1.491, 5.027], [1.852, 7.512, 1.129], [0.561, 10.247, 1.094], [10.719, 3.741, 1.346], [10.4, 2.16, 7.872], [3.151, 3.533, 9.661], [5.941, 7.911, 7.134], [10.558, 5.308, 8.101], [6.121, 3.542, 9.799], [2.191, 3.169, 3.832]]}}, "run_times": ["melt and quench on the learned potential PET-MAD-S 1.6 (with VASP's single points, to correct its pressure), 6 runs (96 to 102 atoms): 6,543 to 8,197 s each on 4 vCPUs (AMD EPYC).", "r²SCAN+rVV10 relaxation in VASP, 6 runs (96 to 102 atoms): 284 to 1,042 s each on 16 vCPUs (AMD EPYC).", "r²SCAN response to a field in VASP, 4 runs (96 to 102 atoms): 944 to 1,273 s each on 16 vCPUs (AMD EPYC, Intel Xeon).", "r²SCAN response to a field in VASP (again, by damped steps, as the Born charges had missed their sum rule), 3 runs (96 to 102 atoms): 1,661 to 2,185 s each on 16 vCPUs (AMD EPYC).", "r²SCAN+rVV10 force constants in VASP, 4 runs (96 to 102 atoms): 457 to 783 s each on 16 vCPUs (AMD EPYC, Intel Xeon).", "r²SCAN+rVV10 elastic constants in VASP, 5 runs (96 to 102 atoms): 781 to 1,313 s each on 16 vCPUs (AMD EPYC, Intel Xeon).", "HSE06 levels in VASP, 4 runs (96 to 102 atoms): 117 to 226 s each on 16 vCPUs (AMD EPYC, Intel Xeon).", "r²SCAN optical spectrum in VASP, 4 runs (96 to 102 atoms): 350 to 561 s each on 16 vCPUs (AMD EPYC, Intel Xeon).", "r²SCAN+rVV10 elastic constants in VASP, with no result: 808 s on 16 vCPUs (Intel Xeon)."]}